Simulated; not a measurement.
{"formula": "Hf4CTe5", "space_group": "C2/m", "property": "Bader charges", "method": {"name": "r²SCAN, with Bader's analysis of the density", "program": "our DFT code", "known_error": "In our tests on over 100 crystals, our DFT code's and VASP's mean charges of an element differed by 0.01 e in the median, and by about 0.3 e at most, in perchlorates, where our DFT code's match a calculation with all the electrons."}, "notes": ["Sites are numbered by element in the order of the structure's list, and are given only where an element's atoms differ by 0.05 e or more.", "A Bader charge is not an oxidation state: in a salt it's usually smaller, and in an alloy it also counts how the atoms share the space.", "Our own script averages the atoms' charges, and gives any maximum of the density on a bond between two like atoms of a non-metal or metalloid to those atoms.", "Electrons between the atoms, as in an electride, count as an atom's unless the density has a maximum there.", "The values leave out spin–orbit coupling."], "structure": {"cell": {"a": 17.436, "b": 3.718, "c": 7.866, "beta": 102.23}, "sites": [["Hf", "4i", 0.133, 0, 0.0654], ["Hf", "4i", 0.4987, 0, 0.2012], ["C", "2a", 0, 0, 0], ["Te", "2c", 0, 0, 0.5], ["Te", "4i", 0.3303, 0, 0.1804], ["Te", "4i", 0.336, 0, 0.6584]], "relaxed_in": "r²SCAN", "starting_structure": "a calculated one from the Alexandria database"}, "values": {"mean_charges_e": {"Hf": 1.73, "C": -2.33, "Te": -0.91}, "charges_of_unlike_sites_e": {"Te1": -0.94, "Te2": -0.94, "Te3": -0.87}, "mean_basin_volumes_Å3": {"Hf": 14.4, "C": 16.8, "Te": 35.0}}, "ground_state": {"method": "r²SCAN", "program": "our DFT code", "energy_above_hull_meV_per_atom": 101, "magnetic_order": "none"}, "run_times": {"this_property": ["Our DFT code, r²SCAN single point with Bader charges (10 atoms, 392 k-points): 12 s on 16 vCPUs (AMD EPYC)."]}}